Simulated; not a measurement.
{"material": "amorphous SiO₂/largely crystalline HfO₂ with an oxide layer of 75% Ge and 25% Y", "family": "dipole layers between amorphous silica and largely crystalline hafnia", "design": {"dopant": "Ge", "codopant": "Y", "share": 25}, "added_cations_1e14_per_cm2": {"Ge": 5.44, "Y": 1.81}, "method": "Learned potentials made this structure. NEP89 quenched the two films, and PET-MAD relaxed them, and then, with every mass set to 25 u, melted the middle of the stack at 5000 K, held it at 3200 K for 4.5 ps, cooled it to 1400 K in 9 ps and then to 100 K, and relaxed it. r²SCAN at 500 eV (PAW, Γ point, dipole correction) then relaxed it for up to 12 steps, towards 0.12 eV/Å. Atoms tagged 0 stayed where the potentials put them, and those tagged 2 moved as one body. The undoped stacks' and crystalline oxides' values were calculated beforehand in the DFT code, with the same PAW files. A threshold shift is the vacuum step of a blank, which is the same stack with a layer of HfO₂, less this stack's.", "check_against_measurements": "This method missed its check: for six elements, differences between mean shifts were 0.32 V off, where 0.25 was allowed and predicting no change gives 0.44. That supports a large change's direction, and not its size. The other quantities are unchecked. No measured shift was compared for Ge. Measured with Y alone, in other stacks: −0.14 V for 0.1 nm of its oxide, and −0.22 V for 0.7 nm (Zheng et al., IEEE Transactions on Electron Devices, 2022).", "limits": "There is no silicon channel, gate metal or fixed charge, and the layer was put at the interface by hand. The potentials have no explicit long-range electrostatics. PET-MAD's energies favour large dipoles more than r²SCAN's do, so it probably exaggerates differences between layers. The slab's free faces can set its gap. The melt's height is fixed by an assumed volume for each oxide, which the added thickness mostly repeats.", "note": "This is one small glass. Its step scatters from glass to glass by 0.6 to 1.2 V, depending on the layer, so only the mean of many is a prediction. A state's shares are as the DFT code divides it among the atoms, and another division would give other shares.", "zero_of_the_shifts": "The blank only adds HfO₂ to HfO₂, which should shift nothing, yet its vacuum step lies 0.26 ± 0.05 V from that of the stack with no layer, for an unknown cause. So the zero of these shifts is unsure by about that much, and those from the blank were mostly more negative than the measured ones. This layer's mean shift is negative from the blank and positive from the stack with no layer, so the calculation doesn't show which way it moves a threshold.", "threshold_shift_of_all_cells_V": {"mean": -0.084, "standard_error": 0.071, "cells": 126, "mean_from_the_stack_with_no_layer": 0.177}, "r2SCAN": {"vacuum_step_hafnia_less_silica_eV": -1.557, "slab_gap_eV": 3.759, "highest_filled_state_shares": {"O": 0.95, "Si": 0.0, "Hf": 0.04, "Ge": 0.0, "Y": 0.0}, "lowest_empty_state_shares": {"O": 0.56, "Si": 0.01, "Hf": 0.13, "Ge": 0.28, "Y": 0.02}, "threshold_shift_V": -0.442, "largest_force_left_eV_per_angstrom": 0.342, "dopants": {"Ge": {"effective_coordination_number": 4.14, "oxygen_bond_angstrom": 1.782, "share_of_its_oxygens_on_Si": 0.29, "share_of_its_oxygens_on_Hf": 0.58}, "Y": {"effective_coordination_number": 4.77, "oxygen_bond_angstrom": 2.223, "share_of_its_oxygens_on_Si": 0.4, "share_of_its_oxygens_on_Hf": 0.4}}, "Si_O_Si_bridges": 43, "oxygens_on_one_Si": 10, "O_O_bonds": 0}, "HSE06_on_that_structure": {"vacuum_step_hafnia_less_silica_eV": -1.669, "slab_gap_eV": 4.855}, "structure_from_the_learned_potentials": {"cell_angstrom": [10.5, 10.5, 29.0], "elements": "O O O O Si O O Si O O O Si O O Si O O Si O O O O O O O O O O Si O Si O Si O O Si O Si O O O O Si O Si O O Si O O Si Si Si O O Si O O O O O Si Si O Si Si O Si Si Si O O O O O O O O O O O Hf Hf O Hf Hf O O O O O O O O O O O O O Hf O Hf O Hf O O O Hf O O O O Hf O O O O O Hf O Hf O Hf Hf Hf Hf Hf Hf Hf Hf O O O Hf Hf O O Hf O O O Hf O Hf O O O O O Ge O O Ge O O Ge Ge O O O O Ge Y Y O O Ge", "tags": "10111101010011110011001101001001100010001001010101010111000000010100100111211111222121211122212122222212121112221111221211211111212212222222111211111111111111111111111", "positions_angstrom": [[1.401, 1.571, 10.214], [8.316, 8.392, 5.481], [5.995, 4.142, 10.832], [1.253, 10.185, 12.226], [0.976, 1.257, 11.797], [7.563, 2.105, 10.733], [6.318, 6.711, 5.302], [6.044, 2.542, 10.972], [1.421, 1.264, 5.556], [5.676, 2.196, 12.504], [6.534, 1.057, 5.981], [5.37, 5.598, 5.994], [5.86, 10.101, 10.807], [4.017, 5.378, 9.859], [8.967, 7.53, 10.858], [8.666, 3.655, 12.67], [9.181, 1.003, 5.622], [1.27, 0.757, 8.853], [10.152, 2.356, 14.867], [9.881, 1.554, 11.679], [0.269, 9.429, 5.757], [5.67, 9.144, 5.789], [8.112, 6.841, 12.035], [3.22, 7.617, 8.744], [2.613, 5.385, 7.597], [5.638, 6.691, 11.463], [7.86, 4.992, 8.158], [8.038, 2.604, 7.339], [4.911, 5.277, 11.204], [3.978, 0.631, 5.757], [2.709, 4.539, 6.213], [9.384, 6.323, 9.896], [2.499, 8.712, 9.689], [3.137, 3.019, 6.51], [5.168, 0.045, 8.054], [8.206, 8.943, 8.381], [1.247, 9.62, 9.188], [0.126, 0.5, 6.14], [1.202, 4.577, 5.62], [2.591, 0.856, 7.926], [3.557, 9.909, 10.078], [9.595, 8.329, 7.802], [6.825, 8.054, 6.063], [4.104, 4.82, 12.539], [2.78, 1.459, 6.425], [4.99, 1.826, 9.953], [8.992, 4.563, 5.819], [6.679, 7.136, 12.643], [10.44, 6.802, 5.828], [7.097, 6.916, 19.298], [10.389, 5.257, 6.301], [1.089, 8.576, 12.169], [3.793, 6.082, 8.438], [6.813, 4.515, 17.776], [9.439, 3.728, 10.06], [5.054, 1.636, 13.845], [3.939, 5.173, 5.325], [8.042, 10.459, 7.815], [7.034, 8.044, 7.692], [0.086, 0.824, 7.752], [4.993, 6.322, 7.394], [9.786, 8.22, 6.187], [7.77, 4.099, 6.808], [8.219, 8.691, 9.973], [9.235, 4.966, 9.028], [4.873, 0.231, 9.629], [6.305, 4.276, 6.15], [5.329, 0.082, 6.431], [8.922, 2.794, 11.307], [7.97, 1.132, 6.704], [10.423, 5.112, 7.936], [2.015, 7.921, 11.014], [2.555, 5.392, 14.732], [9.87, 3.658, 20.08], [5.764, 7.16, 23.644], [10.409, 7.628, 16.58], [4.63, 3.573, 20.054], [7.936, 3.728, 15.525], [7.076, 0.193, 19.763], [9.956, 2.128, 18.058], [8.526, 1.908, 21.882], [1.806, 8.905, 23.27], [4.393, 0.157, 22.171], [1.808, 3.7, 19.52], [9.64, 3.659, 22.171], [5.887, 5.248, 19.507], [5.805, 5.403, 21.688], [9.804, 7.051, 19.857], [7.228, 3.565, 19.966], [10.098, 5.244, 14.524], [8.206, 7.155, 23.696], [2.954, 0.156, 23.695], [3.278, 5.407, 21.882], [2.191, 9.017, 18.473], [0.513, 7.158, 23.642], [1.99, 6.291, 18.618], [5.764, 3.656, 23.646], [0.556, 8.905, 21.685], [2.954, 3.656, 23.698], [1.806, 5.406, 23.27], [8.205, 0.156, 23.694], [7.058, 8.905, 23.271], [4.697, 9.216, 18.049], [1.807, 1.904, 23.27], [4.805, 7.304, 16.089], [0.555, 5.407, 21.684], [9.891, 0.386, 20.028], [3.6, 7.191, 17.987], [4.641, 7.234, 19.868], [3.277, 1.908, 21.882], [8.528, 8.906, 21.881], [8.526, 5.407, 21.88], [8.773, 7.172, 17.971], [6.541, 8.717, 13.012], [5.234, 4.605, 15.456], [4.924, 2.248, 17.834], [8.205, 3.658, 23.698], [5.804, 1.898, 21.688], [6.347, 2.965, 16.404], [0.554, 1.897, 21.686], [3.305, 3.488, 18.199], [7.46, 1.892, 17.843], [7.057, 1.904, 23.272], [6.213, 8.817, 19.519], [0.936, 6.509, 15.068], [0.536, 5.466, 19.578], [0.708, 1.97, 19.601], [8.611, 3.627, 18.436], [4.392, 3.658, 22.174], [6.026, 1.943, 19.597], [2.954, 7.156, 23.696], [5.805, 8.904, 21.688], [4.365, 5.29, 18.073], [9.643, 0.157, 22.169], [7.057, 5.406, 23.272], [3.277, 8.906, 21.881], [0.514, 3.658, 23.64], [4.392, 7.158, 22.171], [5.764, 0.157, 23.644], [0.513, 0.157, 23.642], [2.32, 7.675, 16.304], [8.788, 0.299, 18.397], [3.848, 2.665, 14.34], [9.643, 7.157, 22.169], [10.301, 10.083, 17.36], [1.354, 7.923, 13.681], [9.698, 5.25, 17.977], [6.059, 1.53, 15.073], [6.41, 6.235, 13.934], [5.124, 9.45, 12.257], [2.449, 1.272, 18.672], [7.853, 8.994, 18.145], [6.133, 6.248, 15.651], [2.362, 3.257, 16.568], [3.901, 8.341, 12.714], [3.888, 4.446, 14.222], [3.396, 10.295, 18.754], [10.096, 8.25, 11.724], [7.585, 6.677, 16.44], [1.727, 2.112, 12.886], [4.52, 0.212, 20.048], [1.121, 9.05, 16.908], [1.642, 1.842, 15.068], [3.504, 8.749, 14.749], [2.034, 10.163, 15.772], [4.475, 0.14, 13.542], [9.241, 3.702, 14.348]]}, "structure_after_r2SCAN": {"cell_angstrom": [10.5, 10.5, 29.0], "elements": "O O O O Si O O Si O O O Si O O Si O O Si O O O O O O O O O O Si O Si O Si O O Si O Si O O O O Si O Si O O Si O O Si Si Si O O Si O O O O O Si Si O Si Si O Si Si Si O O O O O O O O O O O Hf Hf O Hf Hf O O O O O O O O O O O O O Hf O Hf O Hf O O O Hf O O O O Hf O O O O O Hf O Hf O Hf Hf Hf Hf Hf Hf Hf Hf O O O Hf Hf O O Hf O O O Hf O Hf O O O O O Ge O O Ge O O Ge Ge O O O O Ge Y Y O O Ge", "tags": "10111101010011110011001101001001100010001001010101010111000000010100100111211111222121211122212122222212121112221111221211211111212212222222111211111111111111111111111", "positions_angstrom": [[1.36, 1.636, 10.172], [8.316, 8.392, 5.481], [6.059, 4.231, 10.693], [1.23, 10.301, 12.146], [0.959, 1.371, 11.756], [7.524, 2.12, 10.737], [6.318, 6.711, 5.302], [6.009, 2.629, 10.811], [1.421, 1.264, 5.556], [5.401, 2.312, 12.257], [6.534, 1.057, 5.981], [5.37, 5.598, 5.994], [5.864, 10.243, 10.798], [4.006, 5.414, 9.862], [8.945, 7.547, 10.843], [8.506, 3.747, 12.64], [9.181, 1.003, 5.622], [1.27, 0.757, 8.853], [10.055, 2.488, 14.714], [9.864, 1.668, 11.721], [0.269, 9.429, 5.757], [5.67, 9.144, 5.789], [8.149, 6.885, 12.074], [3.235, 7.634, 8.727], [2.613, 5.385, 7.597], [5.69, 6.731, 11.464], [7.86, 4.992, 8.158], [8.038, 2.604, 7.339], [4.965, 5.332, 11.153], [3.978, 0.631, 5.757], [2.709, 4.539, 6.213], [9.358, 6.327, 9.896], [2.531, 8.738, 9.666], [3.137, 3.019, 6.51], [5.168, 0.045, 8.054], [8.206, 8.943, 8.381], [1.258, 9.631, 9.186], [0.126, 0.5, 6.14], [1.202, 4.577, 5.62], [2.591, 0.856, 7.926], [3.566, 9.956, 10.056], [9.595, 8.329, 7.802], [6.825, 8.054, 6.063], [4.133, 4.813, 12.433], [2.78, 1.459, 6.425], [4.998, 1.916, 9.756], [8.992, 4.563, 5.819], [6.706, 7.164, 12.683], [10.44, 6.802, 5.828], [6.908, 7.372, 18.956], [10.389, 5.257, 6.301], [1.06, 8.698, 12.075], [3.793, 6.082, 8.438], [6.541, 5.114, 17.257], [9.417, 3.743, 10.066], [5.016, 1.77, 13.67], [3.939, 5.173, 5.325], [8.042, 10.459, 7.815], [7.034, 8.044, 7.692], [0.086, 0.824, 7.752], [4.993, 6.322, 7.394], [9.786, 8.22, 6.187], [7.77, 4.099, 6.808], [8.16, 8.686, 9.967], [9.235, 4.966, 9.028], [4.864, 0.297, 9.599], [6.305, 4.276, 6.15], [5.329, 0.082, 6.431], [8.856, 2.852, 11.315], [7.97, 1.132, 6.704], [10.423, 5.112, 7.936], [2.034, 7.984, 11.002], [2.482, 5.672, 14.43], [9.636, 4.076, 19.694], [5.571, 7.61, 23.311], [10.325, 7.982, 16.309], [4.459, 3.972, 19.741], [7.951, 3.97, 15.585], [6.899, 0.632, 19.489], [9.76, 2.54, 17.677], [8.334, 2.359, 21.549], [1.614, 9.356, 22.937], [4.2, 0.607, 21.838], [1.604, 4.114, 19.216], [9.447, 4.109, 21.838], [5.729, 5.716, 19.196], [5.612, 5.854, 21.355], [9.625, 7.503, 19.577], [7.025, 4.087, 19.439], [10.043, 5.381, 14.411], [8.013, 7.605, 23.363], [2.761, 0.607, 23.362], [3.085, 5.857, 21.55], [2.005, 9.384, 18.256], [0.32, 7.609, 23.309], [1.796, 6.681, 18.379], [5.571, 4.106, 23.313], [0.363, 9.355, 21.352], [2.761, 4.106, 23.365], [1.613, 5.856, 22.937], [8.012, 0.606, 23.362], [6.866, 9.356, 22.939], [4.488, 9.655, 17.68], [1.614, 2.355, 22.938], [4.784, 7.509, 16.031], [0.362, 5.857, 21.351], [9.68, 0.843, 19.706], [3.428, 7.566, 17.768], [4.471, 7.701, 19.598], [3.084, 2.358, 21.549], [8.336, 9.356, 21.548], [8.333, 5.858, 21.547], [8.673, 7.746, 17.67], [6.584, 8.765, 12.978], [5.024, 4.804, 15.337], [4.72, 2.617, 17.522], [8.012, 4.108, 23.365], [5.612, 2.349, 21.355], [6.101, 3.192, 16.084], [0.361, 2.348, 21.353], [3.117, 3.906, 17.935], [7.225, 2.3, 17.579], [6.864, 2.355, 22.939], [6.01, 9.279, 19.189], [0.854, 6.7, 14.928], [0.307, 5.882, 19.273], [0.472, 2.422, 19.269], [8.44, 4.101, 17.893], [4.199, 4.108, 21.842], [5.857, 2.382, 19.286], [2.761, 7.606, 23.363], [5.612, 9.355, 21.355], [4.14, 5.68, 17.89], [9.45, 0.608, 21.836], [6.864, 5.857, 22.94], [3.084, 9.357, 21.548], [0.321, 4.109, 23.307], [4.199, 7.609, 21.838], [5.572, 0.608, 23.311], [0.32, 0.607, 23.309], [2.216, 7.922, 16.111], [8.588, 0.734, 18.082], [3.866, 2.766, 14.344], [9.45, 7.608, 21.836], [10.106, 10.347, 17.16], [1.287, 8.104, 13.589], [9.522, 5.745, 17.649], [6.22, 1.814, 14.721], [6.398, 6.282, 13.97], [5.191, 9.519, 12.232], [2.214, 1.673, 18.321], [7.596, 9.476, 17.824], [6.128, 6.374, 15.734], [2.192, 3.729, 16.273], [3.934, 8.436, 12.647], [3.762, 4.59, 14.101], [3.189, 10.707, 18.408], [10.09, 8.343, 11.602], [7.601, 7.222, 16.143], [1.753, 2.234, 12.815], [4.319, 0.64, 19.699], [0.978, 9.362, 16.683], [1.556, 2.07, 14.98], [3.496, 8.911, 14.648], [1.968, 10.422, 15.612], [4.548, 0.223, 13.522], [9.158, 3.864, 14.281]]}, "run_times": ["melt and quench of 2 cells with the learned potential PET-MAD, 64 runs (167 atoms): 2,322 to 6,673 s each on 4 vCPUs (AMD EPYC, Intel Xeon).", "r²SCAN relaxation, 127 runs (167 atoms): 107 to 737 s each on 16 vCPUs (AMD EPYC, Intel Xeon).", "HSE06 single point, 4 runs (167 atoms): 471 to 529 s each on 16 vCPUs (AMD EPYC)."]}